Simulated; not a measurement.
{"formula": "Sc3SnC", "space_group": "Pm-3m", "property": "surface energy and work function", "of": {"face": "(1 1 0)", "termination": "half a plane of Sc, with ScSnC at 1.60 Å beneath it as cut"}, "method": {"name": "r²SCAN on a slab", "program": "dft", "known_error": "In our r²SCAN tests, work functions were 0.2 eV too low on average and up to 0.7 (37 faces of 16 crystals), and five elements' mean surface energies within 21% of measurement; compounds' are untested."}, "notes": ["The surface stress is rough: in our test on one face of a metal, it went from 0.8 to 1.9 N/m with the mesh and the thickness.", "The cut leaves half of one plane on each side, and a face that ends in a whole plane can have very different values.", "The cut breaks 27.7 Sc–Sc (3.20 Å), 20.7 Sc–Sn (3.20 Å) and 6.9 Sc–C (2.26 Å) bonds per nm², for the two new faces together.", "The slab is bare and stoichiometric. A learned potential (PET-OMat) chose its cut and starting positions, from which r²SCAN relaxed it. A reconstruction may have been missed, and no other thickness was tried.", "The values leave out spin–orbit coupling."], "values": {"surface_energy_J_per_m2": 1.77, "work_function_eV": 2.63, "tensile_surface_stress_averaged_over_directions_N_per_m": 1.2, "outer_atoms_move_out_from_slab_middle_A": {"Sc": -0.28}}, "structure": {"cell": {"a": 4.523}, "sites": [["Sc", "3c", 0, 0.5, 0.5], ["Sn", "1a", 0, 0, 0], ["C", "1b", 0.5, 0.5, 0.5]], "relaxed_in": "r²SCAN", "starting_structure": "a calculated one from the Materials Project", "slab": {"atoms": 25, "thickness_A": 16.0, "surface_cell": {"a": 4.52, "b": 6.4, "gamma": 90.0}}}, "ground_state": {"method": "r²SCAN", "program": "dft", "energy_above_hull_meV_per_atom": 0, "magnetic_order": "none"}, "notes_on_the_results": {"notes": ["Another cut of this face gives 1.98 J/m², as the mean of its two sides."]}, "run_times": {"this_property": ["The learned potential PET-OMat, first guess at the structure, which DFT may not use (5 atoms): 9 s on 4 vCPUs (AMD EPYC).", "The learned potential PET-OMat, screening and relaxations of candidate slabs, 3 runs (at most 112 atoms): from 26 s (1 face) to 79 s (7 faces) on 16 vCPUs (AMD EPYC), summing to 2.3 min.", "r²SCAN relaxation in a fixed cell, 5 runs (cell with vacuum): from 13 s (15 atoms, 64 k-points, 4 steps) to 1.8 min (60 atoms, 24 k-points, 6 steps) on 16 vCPUs (AMD EPYC), summing to 4.6 min.", "r²SCAN single point, 4 runs: from 15 s (5 atoms, 2,160 k-points) to 36 s (15 atoms, 144 k-points, cell with vacuum) on 4 vCPUs (AMD EPYC), summing to 1.9 min.", "r²SCAN single point, 5 runs: from 35 s (10 atoms, 1,125 k-points) to 91 s (60 atoms, 45 k-points, cell with vacuum) on 16 vCPUs (AMD EPYC), summing to 4.3 min.", "Together these used 3.1 vCPU-hours.", "These runs were for 5 cuts of its faces together."]}}